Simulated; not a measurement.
{"formula": "FeCl2", "space_group": "R-3m", "property": "cell", "units": {"volume": "Å³ per atom", "a": "Å", "c": "Å"}, "notes": ["A calculated cell leaves out zero-point and thermal expansion, unless its method names them.", "The starting structure is a calculated one from the Materials Project, with 3 atoms in the primitive cell.", "The ground states with a U are in r²SCAN+U+rVV10 (U = 2.5 eV on Fe) and PBE+U (U = 3.5 eV on Fe).", "Each ground state has the lowest of a few collinear magnetic orders, which needn't be the real crystal's.", "A method without structure_from relaxed the crystal itself. Its time sums all of its runs on this crystal, with any search of magnetic orders. A method with structure_from starts from that ground state, whose runs its time leaves out, and so does one with relaxed_again_from, which then relaxes the crystal by its own method. Runs on elements and free atoms, which many crystals share, are mostly left out too. Machines differ, so like runs' times can differ severalfold. K-points are counted before symmetry."], "notes_on_several_methods": [{"methods": ["LDA", "AM05", "BLYP", "PBE", "PBEsol", "revPBE", "RPBE", "BEEF-vdW", "optB86b-vdW", "optB88-vdW", "PBE+D3", "rev-vdW-DF2", "revPBE+D3", "rVV10", "vdW-DF-cx", "vdW-DF2", "vdW-DF3-opt2", "revTPSS", "r²SCAN in ABINIT 10.8.3"], "note": "The ground state's runs didn't search the filling of the open d or f shell, so a state of lower energy, perhaps with a gap, may have been missed."}], "caution": "Some of these results are doubtful; see the notes after them.", "calculated": {"learned potentials": [{"method": "MACE-MPA-0 (a learned potential that was trained on PBE), at its own relaxed structure and not DFT's", "program": "UPET 0.3.1; MACE 0.3.16; ASE 3.30", "calculation": "a look by learned potentials", "notes": ["If its parts are held together only weakly, the volume can be far off, since the energy then changes little with the gaps between them and no potential has dispersion."], "values": {"volume": 23.83}, "vCPU_hours": 0.21, "longest_run": "The learned potentials MACE-MPA-0, PET-MAD, PET-OMat and PET-OMATPES, relaxation in each (11 atoms): 40 s on 4 vCPUs (Intel Xeon)", "time_is_shared_with": ["PET-OMATPES"]}, {"method": "PET-OMATPES (a learned potential that was trained on r²SCAN), at its own relaxed structure and not DFT's", "program": "UPET 0.3.1; MACE 0.3.16; ASE 3.30", "calculation": "a look by learned potentials", "notes": ["If its parts are held together only weakly, the volume can be far off, since the energy then changes little with the gaps between them and no potential has dispersion."], "values": {"volume": 22.13}, "vCPU_hours": 0.21, "longest_run": "The learned potentials MACE-MPA-0, PET-MAD, PET-OMat and PET-OMATPES, relaxation in each (11 atoms): 40 s on 4 vCPUs (Intel Xeon)", "time_is_shared_with": ["MACE-MPA-0"]}], "the local density approximation": [{"method": "LDA", "program": "our DFT code", "values": {"volume": 18.73, "a": 3.367, "c": 17.176}, "magnetic_order": "antiferromagnetic", "vCPU_hours": 0.51, "longest_run": "Our DFT code, LDA single point (12 atoms, 108 k-points, spin-polarised, light settings): 28 s on 4 vCPUs (Intel Xeon)"}], "GGAs": [{"method": "AM05", "program": "VASP 6.6.1", "caution": "Some of these results are doubtful; see the notes after them.", "values": {"volume": 30.73, "a": 3.447, "c": 26.885}, "magnetic_order": "ferromagnetic, undecided"}, {"method": "BLYP", "program": "our DFT code", "caution": "Some of these results are doubtful; see the notes after them.", "values": {"volume": 39.69, "a": 3.638, "c": 31.166}, "magnetic_order": "ferromagnetic, undecided", "vCPU_hours": 2.8, "longest_run": "Our DFT code, BLYP relaxation, unconverged (3 atoms, 578 k-points, spin-polarised, 30 steps): 6.4 min on 4 vCPUs (Intel Xeon)"}, {"method": "PBE", "program": "VASP 6.6.1", "values": {"volume": 24.67, "a": 3.532, "c": 20.552}, "magnetic_order": "ferromagnetic, undecided"}, {"method": "PBE", "program": "our DFT code", "values": {"volume": 24.61, "a": 3.532, "c": 20.502}, "magnetic_order": "antiferromagnetic, undecided", "vCPU_hours": 1.2, "longest_run": "Our DFT code, PBE relaxation (6 atoms, 1,600 k-points, spin-polarised, 7 steps): 2.2 min on 16 vCPUs (Intel Xeon)"}, {"method": "PBEsol", "program": "our DFT code", "values": {"volume": 21.1}, "magnetic_order": "antiferromagnetic", "vCPU_hours": 3.3, "longest_run": "Our DFT code, PBEsol relaxation (12 atoms, 180 k-points, spin-polarised, 12 steps): 4.5 min on 16 vCPUs (Intel Xeon)"}, {"method": "PBEsol", "program": "VASP 6.6.1", "values": {"volume": 20.9}, "magnetic_order": "antiferromagnetic"}, {"method": "revPBE", "program": "our DFT code", "caution": "Some of these results are doubtful; see the notes after them.", "values": {"volume": 29.91, "a": 3.596, "c": 24.042}, "magnetic_order": "ferromagnetic, undecided", "vCPU_hours": 1.0, "longest_run": "Our DFT code, revPBE single point (12 atoms, 64 k-points, spin-polarised, light settings): 3.5 min on 4 vCPUs (Intel Xeon)"}, {"method": "RPBE", "program": "our DFT code", "caution": "Some of these results are doubtful; see the notes after them.", "values": {"volume": 27.56, "a": 3.616, "c": 21.91}, "magnetic_order": "ferromagnetic, undecided", "vCPU_hours": 1.2, "longest_run": "Our DFT code, RPBE relaxation (3 atoms, 578 k-points, spin-polarised, 14 steps): 2.3 min on 4 vCPUs (Intel Xeon)"}], "GGAs with dispersion forces": [{"method": "BEEF-vdW", "program": "VASP 6.6.1", "values": {"volume": 22.94, "a": 3.595, "c": 18.45}, "magnetic_order": "ferromagnetic, undecided"}, {"method": "optB86b-vdW", "program": "VASP 6.6.1", "values": {"volume": 20.36, "a": 3.469, "c": 17.58}, "magnetic_order": "antiferromagnetic, undecided"}, {"method": "optB88-vdW", "program": "VASP 6.6.1", "values": {"volume": 20.77, "a": 3.507, "c": 17.55}, "magnetic_order": "antiferromagnetic, undecided"}, {"method": "PBE+D3", "program": "our DFT code", "caution": "Some of these results are doubtful; see the notes after them.", "values": {"volume": 20.56, "a": 3.481, "c": 17.631}, "magnetic_order": "antiferromagnetic, undecided", "vCPU_hours": 2.1, "longest_run": "Our DFT code, PBE+D3 relaxation (12 atoms, 162 k-points, spin-polarised, 18 steps): 2.5 min on 16 vCPUs (AMD EPYC)"}, {"method": "rev-vdW-DF2", "program": "VASP 6.6.1", "values": {"volume": 20.47, "a": 3.476, "c": 17.606}, "magnetic_order": "antiferromagnetic, undecided"}, {"method": "revPBE+D3", "program": "our DFT code", "caution": "Some of these results are doubtful; see the notes after them.", "values": {"volume": 20.16, "a": 3.477, "c": 17.335}, "magnetic_order": "antiferromagnetic, undecided", "vCPU_hours": 1.8, "longest_run": "Our DFT code, revPBE+D3 relaxation (12 atoms, 162 k-points, spin-polarised, 20 steps): 2.5 min on 16 vCPUs (AMD EPYC)"}, {"method": "rVV10", "program": "VASP 6.6.1", "values": {"volume": 21.0, "a": 3.54, "c": 17.418}, "magnetic_order": "antiferromagnetic, undecided"}, {"method": "vdW-DF-cx", "program": "VASP 6.6.1", "values": {"volume": 20.12}, "magnetic_order": "antiferromagnetic"}, {"method": "vdW-DF2", "program": "VASP 6.6.1", "values": {"volume": 22.95, "a": 3.658, "c": 17.827}, "magnetic_order": "antiferromagnetic, undecided"}, {"method": "vdW-DF3-opt2", "program": "VASP 6.6.1", "values": {"volume": 20.17, "a": 3.464, "c": 17.469}, "magnetic_order": "antiferromagnetic, undecided"}], "meta-GGAs": [{"method": "LAK", "program": "VASP 6.6.1", "values": {"volume": 22.44}, "magnetic_order": "antiferromagnetic, undecided"}, {"method": "MS2", "program": "VASP 6.6.1", "values": {"volume": 23.1}, "magnetic_order": "antiferromagnetic, undecided"}, {"method": "revTPSS", "program": "VASP 6.6.1", "caution": "Some of these results are doubtful; see the notes after them.", "values": {"volume": 26.38, "a": 3.506, "c": 22.305}, "magnetic_order": "antiferromagnetic, undecided"}, {"method": "r²SCAN", "program": "our DFT code", "values": {"volume": 22.39, "a": 3.571, "c": 18.243}, "magnetic_order": "antiferromagnetic, undecided", "vCPU_hours": 1.6, "longest_run": "Our DFT code, r²SCAN relaxation (12 atoms, 72 k-points, spin-polarised, 15 steps): 94 s on 16 vCPUs (AMD EPYC)"}, {"method": "r²SCAN+D3", "program": "our DFT code", "caution": "Some of these results are doubtful; see the notes after them.", "values": {"volume": 21.16, "a": 3.548, "c": 17.468}, "magnetic_order": "antiferromagnetic, undecided", "vCPU_hours": 2.2, "longest_run": "Our DFT code, r²SCAN+D3 relaxation (6 atoms, 432 k-points, spin-polarised, 11 steps): 2.6 min on 16 vCPUs (Intel Xeon)"}, {"method": "r²SCAN+D4", "program": "our DFT code", "values": {"volume": 21.4, "a": 3.554, "c": 17.604}, "magnetic_order": "antiferromagnetic, undecided", "vCPU_hours": 2.7, "longest_run": "Our DFT code, r²SCAN+D4 relaxation (12 atoms, 72 k-points, spin-polarised, 15 steps): 3.6 min on 16 vCPUs (Intel Xeon)"}, {"method": "r²SCAN+rVV10", "program": "our DFT code", "values": {"volume": 21.12, "a": 3.546, "c": 17.45}, "magnetic_order": "antiferromagnetic, undecided", "vCPU_hours": 1.9, "longest_run": "Our DFT code, r²SCAN+rVV10 relaxation (3 atoms, 578 k-points, spin-polarised, 11 steps): 86 s on 4 vCPUs (AMD EPYC)"}], "functionals with a Hubbard U": [{"method": "PBE+U", "program": "our DFT code", "values": {"volume": 26.11}, "magnetic_order": "antiferromagnetic", "vCPU_hours": 6.4, "longest_run": "Our DFT code, PBE+U relaxation, stopped by an error (6 atoms, 256 k-points, spin-polarised, 30 steps): 19 min on 16 vCPUs (Intel Xeon)"}, {"method": "r²SCAN+U+rVV10", "program": "our DFT code", "values": {"volume": 21.61}, "magnetic_order": "antiferromagnetic", "vCPU_hours": 2.6, "longest_run": "Our DFT code, r²SCAN+U+rVV10 relaxation (3 atoms, 192 k-points, spin-polarised, 29 steps): 10 min on 4 vCPUs (Intel Xeon)"}], "hybrid functionals": [{"method": "B3LYP", "program": "our DFT code", "caution": "Some of these results are doubtful; see the notes after them.", "values": {"volume": 33.37}, "magnetic_order": "ferromagnetic, undecided", "vCPU_hours": 190, "longest_run": "Our DFT code, B3LYP relaxation, unfinished (12 atoms, 64 k-points, spin-polarised): 5.0 h on 16 vCPUs (Intel Xeon)"}, {"method": "HSE06", "program": "our DFT code", "values": {"volume": 24.98, "a": 3.612, "c": 19.899}, "magnetic_order": "antiferromagnetic, undecided", "vCPU_hours": 36, "longest_run": "Our DFT code, HSE06 relaxation (12 atoms, 64 k-points, spin-polarised, 10 steps): 60 min on 16 vCPUs (Intel Xeon)"}, {"method": "HSE06+D3", "program": "our DFT code", "caution": "Some of these results are doubtful; see the notes after them.", "values": {"volume": 20.99, "a": 3.559, "c": 17.224}, "magnetic_order": "antiferromagnetic, undecided", "vCPU_hours": 13, "longest_run": "Our DFT code, HSE06+D3 relaxation (12 atoms, 64 k-points, spin-polarised, 7 steps): 19 min on 16 vCPUs (AMD EPYC)"}, {"method": "HSEsol", "program": "our DFT code", "values": {"volume": 22.82, "a": 3.556, "c": 18.757}, "magnetic_order": "antiferromagnetic, undecided", "vCPU_hours": 29, "longest_run": "Our DFT code, HSEsol relaxation (12 atoms, 64 k-points, spin-polarised, 9 steps): 66 min on 16 vCPUs (Intel Xeon)"}, {"method": "PBE0", "program": "our DFT code", "values": {"volume": 24.96, "a": 3.61, "c": 19.9}, "magnetic_order": "antiferromagnetic, undecided", "vCPU_hours": 25, "longest_run": "Our DFT code, PBE0 relaxation (12 atoms, 64 k-points, spin-polarised, 10 steps): 38 min on 16 vCPUs (AMD EPYC)"}, {"method": "r²SCAN0", "program": "our DFT code", "values": {"volume": 22.78, "a": 3.6, "c": 18.271}, "magnetic_order": "antiferromagnetic, undecided", "vCPU_hours": 18, "longest_run": "Our DFT code, r²SCAN0 relaxation (12 atoms, 64 k-points, spin-polarised, 5 steps): 26 min on 16 vCPUs (Intel Xeon)"}, {"method": "r²SCANh", "program": "our DFT code", "values": {"volume": 22.59, "a": 3.586, "c": 18.257}, "magnetic_order": "antiferromagnetic, undecided", "vCPU_hours": 15, "longest_run": "Our DFT code, r²SCANh relaxation (12 atoms, 64 k-points, spin-polarised, 5 steps): 22 min on 16 vCPUs (Intel Xeon)"}]}, "without_a_value": [{"methods": ["r²SCAN in VASP", "r²SCAN-L in VASP"], "why": "It gave no result. The electrons settled in another state when the bands were calculated."}, {"methods": ["SCAN in VASP"], "why": "Our set-up doesn't run it."}, {"methods": ["OFR2 in VASP"], "why": "Our set-up doesn't run it."}], "notes_on_the_results": {"notes_on_several_methods": [{"methods": ["AM05", "BLYP", "revPBE", "revTPSS"], "note": "Its relaxation moved far from the starting structure, so its bonding may differ from the real crystal's."}, {"methods": ["AM05", "BLYP", "revPBE", "RPBE", "revTPSS", "B3LYP"], "note": "Its layers, chains or molecules are all but unbound in this functional, so its volume probably depends on where the relaxation stopped."}, {"methods": ["PBEsol", "vdW-DF-cx", "LAK", "MS2", "PBE+U", "r²SCAN+U+rVV10", "B3LYP"], "note": "Its relaxed structure has space group C2/m."}, {"methods": ["PBE+D3", "revPBE+D3", "r²SCAN+D3", "HSE06+D3"], "note": "D3's coefficients change steeply with this crystal's size, which may have given it a false cell, energy, modulus or magnetic order."}]}}